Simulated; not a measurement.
{"fragment": "Al(N(CH3)2)(dmap)", "formula": "AlC7H18N2O", "abbreviations": {"dmap": "1-dimethylamino-2-propoxide, C5H12NO"}, "face": "NiAl(100)", "about": "Part of a network of reactions for the thermal atomic layer deposition of NiAl on itself. The slab was cut from the crystal at rev-vdW-DF2's lattice (a = 2.881 Å), and is 8.6 Å thick, with its lowest 57% of atoms held and Al outermost. In rev-vdW-DF2 its surface energy is 26% above that of the lowest face that was tried, (110), at chemical potentials midway between those of the film's equilibria with its two neighbouring solids. In rev-vdW-DF2's tests of this slab with Cl, CO and an adatom, a finer k-mesh than the energies' moved an energy of adsorption by up to 0.02 eV (1.4%), a wider cell (where the site was the same) by 0.007 eV (0.4%), and more held layers by 0.03 eV (1.9%), where the percentages are of those energies' mean size.", "method": "Plane-wave PAW DFT. rev-vdW-DF2 made the structures and vibrations, from starts that learned potentials proposed, and r²SCAN+rVV10, optB88-vdW and RPBE are single points on those structures. optB88-vdW is close kin to rev-vdW-DF2, so their agreement shows little, and RPBE has no dispersion, so it binds large fragments too weakly. A star marks what is adsorbed. Each fragment is alone in its cell on a clean face, where a film that grows is crowded and rough. Energies are electronic, with no zero-point energy unless they say so. The slab is Al72Ni54, with its lowest 72 atoms held, in a cell of 1.49 nm² by 27.5 Å, with a dipole correction. Its k-mesh is 2×2 shifted for structures and 3×3 shifted for energies, which are extrapolated from a Gaussian smearing of 0.2 eV. Each energy had a search for lower electronic states. rev-vdW-DF2's also tested for a magnet, and the other methods have spin only where it found one. Free molecules and solids were relaxed in rev-vdW-DF2 too, in cells and meshes of their own, and each method has one cutoff for them and the slab. Atoms count as bonded within 1.22 times the sum of their covalent radii plus 0.1 Å, and hollows of different stacking aren't told apart. Wavenumbers are with the slab held still, so by the reduced mass the stretch of a bond to one of its atoms is too low, by up to about half where that atom is much the lighter.", "search": "The learned potential PET-MAD relaxed 112 starts, which were made by docking it at random sites. It then tried 96 changes to the lowest. Another learned potential relaxed 144 more starts. DFT relaxed 4 of the proposed structures.", "known_errors": ["Against 9 binding energies of H, O and small molecules on Ru, Rh and Ir, derived from measurements, the mean absolute error was 0.33 eV (29% of the mean size) in rev-vdW-DF2, 0.49 (43%) in r²SCAN+rVV10, 0.33 (29%) in optB88-vdW and 0.29 (25%) in RPBE. In rev-vdW-DF2, all of them were too strong. RPBE's error is mostly that of NH₃ and two alkanes, which it binds too weakly or not at all. In rev-vdW-DF2, 7 differences between them of over 0.2 eV (0.61 on average) were 25% off, and 100% had the right sign. So rev-vdW-DF2 missed our pass mark (0.2 eV and 25%, with differences under 50% off and 85% right in sign). Trends between faces are barely tested. No measured case had a halogen, a precursor or a large ligand, or was on Mo or a compound.", "In all 26 whole reactions that were checked against tabulated enthalpies (of metal halides, carbonyls and RuO₄), all four methods put the way from the gaseous precursor to the film too far uphill, by a mean 1.6 to 1.9 eV a molecule (47% to 57% of the mean size). Their spread doesn't show this error, and how it's shared among the steps is unknown.", "A random 75 early fragments were searched again, about three times as hard and from another seed. In rev-vdW-DF2 that found a state over 0.1 eV lower (3% of a mean formation energy) in 6 of them, by at most 0.8 eV. The larger ones among them had had about 50 to 65 starts on PET-MAD, where later ones have 112."], "formation_energy_eV": {"reaction": "Al(solid) + 7 CH4(g) + H2O(g) + 2 NH3(g) → Al(N(CH3)2)(dmap)* + 9 H2(g)", "rev-vdW-DF2": 2.1, "r²SCAN+rVV10": 2.66, "optB88-vdW": 1.72, "RPBE": 5.71, "range": "3.99 eV, 131% of their mean size (0.94 eV without RPBE)", "signs": "agree"}, "in_rev-vdW-DF2": {"bonded": "Al to 4 Al; O to 1 Al; N to 1 Al", "bonds_to_the_slab_Å": {"Al1–Al(s)": [2.6, 2.77, 2.85, 2.95], "O8–Al(s)": [1.9], "N25–Al(s)": [2.06]}, "own_bonds_Å": {"C2–C6": 1.52, "Al1–O8": 1.91, "C6–O8": 1.45, "C6–C9": 1.53, "Al1–N12": 2.09, "C9–N12": 1.49, "N12–C13": 1.49, "N12–C17": 1.48, "Al1–N25": 2.01, "C21–N25": 1.48, "N25–C26": 1.48}, "bader_charge_e": -0.73, "bader_charges_e": {"Al1": 1.25, "C2": 0.01, "C6": 0.47, "O8": -1.44, "C9": 0.29, "N12": -1.12, "C13": 0.26, "C17": 0.3, "C21": 0.28, "N25": -1.48, "C26": 0.29}, "work_function_eV": {"clean": 4.24, "with_it": 2.72}, "largest_move_of_a_slab_atom_Å": 0.16, "poses_and_their_eV_above_it_on_the_structures_mesh": [["Al to 4 Al; O to 1 Al; N to 1 Al", 0.0], ["Al to 4 Al; O to 1 Al; N to 1 Al", 0.07], ["Al to 4 Al; O to 1 Al; N to 1 Al", 0.13], ["Al to 3 Al; O to 1 Al; N to 1 Al", 0.15]], "structure_Å": "Al1 0.00 0.00 1.88; C2 -0.33 3.86 3.37; H3 0.73 3.82 3.68; H4 -0.41 4.55 2.52; H5 -0.93 4.27 4.20; C6 -0.83 2.48 2.99; H7 -1.89 2.55 2.65; O8 -0.06 1.90 1.92; C9 -0.71 1.52 4.18; H10 -1.42 1.80 4.98; H11 0.31 1.60 4.58; N12 -0.92 0.11 3.76; C13 -2.38 -0.18 3.63; H14 -2.86 -0.10 4.62; H15 -2.85 0.52 2.92; H16 -2.51 -1.20 3.23; C17 -0.34 -0.83 4.74; H18 -0.87 -0.76 5.70; H19 -0.43 -1.86 4.34; H20 0.72 -0.60 4.89; C21 2.56 -1.19 2.74; H22 3.63 -1.28 2.51; H23 2.47 -1.18 3.84; H24 2.04 -2.08 2.36; N25 1.99 0.04 2.16; C26 2.63 1.18 2.86; H27 3.73 1.14 2.74; H28 2.28 2.14 2.47; H29 2.42 1.14 3.95; Al(s) 0.04 2.32 0.07; Al(s) 2.22 0.15 0.12; Al(s) -2.00 0.16 -0.02; Al(s) 0.02 -1.90 0.11"}, "run_times": ["a search for a fragment's poses with the learned potential PET-MAD (155 atoms): 1,505 s on 16 vCPUs (Intel Xeon).", "relaxations with a learned potential, and not DFT (155 atoms): 37 s on one shared H100.", "rev-vdW-DF2 relaxation of a slab, 5 runs (126 to 155 atoms): 69 to 376 s each on 16 vCPUs (AMD EPYC, Intel Xeon).", "rev-vdW-DF2 single point on a slab, with a search for lower electronic states, 3 runs (126 to 155 atoms): 41 to 781 s each on 16 vCPUs (AMD EPYC, Intel Xeon).", "r²SCAN+rVV10 single point on a slab, with a search for lower electronic states, 2 runs (126 to 155 atoms): 303 to 311 s each on 16 vCPUs (AMD EPYC, Intel Xeon).", "optB88-vdW single point on a slab, with a search for lower electronic states, 2 runs (126 to 155 atoms): 259 to 315 s each on 16 vCPUs (Intel Xeon).", "RPBE single point on a slab, with a search for lower electronic states, 2 runs (126 to 155 atoms): 105 to 196 s each on 16 vCPUs (Intel Xeon).", "rev-vdW-DF2 force constants of an adsorbate by finite differences in the DFT code, 5 runs (155 atoms): 876 to 1,559 s each on 16 vCPUs (AMD EPYC)."]}